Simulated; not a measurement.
{"formula": "CaLaCu2Ga2", "space_group": "P-3m1", "property": "Bader charges", "method": {"name": "r²SCAN, with Bader's analysis of the density", "program": "our DFT code", "known_error": "In our tests on over 100 crystals, our DFT code's and VASP's mean charges of an element differed by 0.01 e in the median, and by about 0.3 e at most, in perchlorates, where our DFT code's match a calculation with all the electrons."}, "notes": ["A Bader charge is not an oxidation state: in a salt it's usually smaller, and in an alloy it also counts how the atoms share the space.", "Our own script averages the atoms' charges, and gives any maximum of the density on a bond between two like atoms of a non-metal or metalloid to those atoms.", "Electrons between the atoms, as in an electride, count as an atom's unless the density has a maximum there."], "values": {"mean_charges_e": {"Ca": 1.4, "La": 1.45, "Cu": -0.73, "Ga": -0.69}, "mean_basin_volumes_Å3": {"Ca": 14.2, "La": 23.5, "Cu": 21.4, "Ga": 24.5}}, "structure": {"cell": {"a": 4.293, "c": 8.115}, "sites": [["Ca", "1a", 0, 0, 0], ["La", "1b", 0, 0, 0.5], ["Cu", "2d", "1/3", "2/3", 0.2388], ["Ga", "2d", "1/3", "2/3", 0.7551]], "relaxed_in": "r²SCAN", "starting_structure": "a calculated one from the Alexandria database"}, "ground_state": {"method": "r²SCAN", "program": "our DFT code", "energy_above_hull_meV_per_atom": 55, "magnetic_order": "none"}, "run_times": {"this_property": ["Our DFT code, r²SCAN single point with Bader charges (6 atoms, 882 k-points): 20 s on 4 vCPUs (AMD EPYC)."]}}